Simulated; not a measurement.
{"formula": "SrGd2Al2O7", "space_group": "I4/mmm", "property": "infrared spectrum", "method": {"name": "r²SCAN, from the harmonic vibrations at Γ and the Born charges, with those charges from Berry phases, and with the electronic permittivity in HSE06", "program": "dft", "known_error": "In our tests of r²SCAN on 200 measured infrared and Raman lines of 41 crystals, half of the frequencies were within 1.6% and nine in ten within 7%, soft ones worst, but no intensity was compared with a measurement; none of those tests was on a magnet."}, "notes": ["By symmetry, the optical modes are 4A1g + B1g + 5Eg, seen in Raman spectra alone; 5A2u + 6Eu, seen in infrared spectra alone; and B2u, seen in neither.", "Only a few kinds of bond are examined in naming a mode's motion, so it may also stretch others.", "The magnetic order has less symmetry than the atoms, and the modes are averaged over its domains, so any splitting that it causes is left out.", "The lines are at their harmonic, transverse frequencies. Stability away from Γ wasn't calculated. Intensities are areas, averaged over directions and for a mole of the formula as it's written. A relative one has the largest as 100, and is null where symmetry forbids the line. Brackets give the direction of the field that is absorbed. Only the main shares of the kinetic energy are given.", "The remaining notes are on the crystal's structure and ground state.", "The gap in r²SCAN is typically 20 to 30% too narrow, by our tests.", "r²SCAN can choose the wrong magnetic order, or give one to a crystal that really has none."], "caution": "Some of these results are doubtful; see the notes after them.", "values": {"infrared_active_lines": 11, "strongest_line_cm-1": 459, "its_intensity_km_per_mol": 2931, "total_intensity_km_per_mol": 9724, "highest_polar_longitudinal_frequency_cm-1": 786, "lines": [{"frequency_cm-1": 81, "symmetry": "Eg", "relative_intensity": null, "raman_active": true, "kinetic_energy": "Gd 93%"}, {"frequency_cm-1": 110, "symmetry": "Eu (⊥ c)", "relative_intensity": 5, "raman_active": false, "kinetic_energy": "Sr 56%, Gd 34%"}, {"frequency_cm-1": 157, "symmetry": "A2u (∥ c)", "relative_intensity": 14, "raman_active": false, "kinetic_energy": "Sr 72%"}, {"frequency_cm-1": 171, "symmetry": "Eu (⊥ c)", "relative_intensity": 70, "raman_active": false, "kinetic_energy": "O 65%, Sr 24%"}, {"frequency_cm-1": 190, "symmetry": "A1g", "relative_intensity": null, "raman_active": true, "kinetic_energy": "Gd 90%"}, {"frequency_cm-1": 216, "symmetry": "Eg", "relative_intensity": null, "raman_active": true, "kinetic_energy": "O 76%, Al 22%"}, {"frequency_cm-1": 228, "symmetry": "A2u (∥ c)", "relative_intensity": 7, "raman_active": false, "kinetic_energy": "Al 43%, O 32%, Gd 18%"}, {"frequency_cm-1": 276, "symmetry": "Eu (⊥ c)", "relative_intensity": 2, "raman_active": false, "kinetic_energy": "O 73%, Al 19%"}, {"frequency_cm-1": 323, "symmetry": "A1g", "relative_intensity": null, "raman_active": true, "kinetic_energy": "Al 65%, O 27%", "motion": "stretches Al–O"}, {"frequency_cm-1": 325, "symmetry": "Eg", "relative_intensity": null, "raman_active": true, "kinetic_energy": "O 82%"}, {"frequency_cm-1": 346, "symmetry": "B2u", "relative_intensity": null, "raman_active": false, "kinetic_energy": "O 100%"}, {"frequency_cm-1": 349, "symmetry": "A2u (∥ c)", "relative_intensity": 91, "raman_active": false, "kinetic_energy": "O 54%, Al 31%", "motion": "stretches Al–O"}, {"frequency_cm-1": 357, "symmetry": "B1g", "relative_intensity": null, "raman_active": true, "kinetic_energy": "O 100%"}, {"frequency_cm-1": 359, "symmetry": "Eu (⊥ c)", "relative_intensity": 0, "raman_active": false, "kinetic_energy": "O 98%"}, {"frequency_cm-1": 453, "symmetry": "Eg", "relative_intensity": null, "raman_active": true, "kinetic_energy": "O 52%, Al 48%"}, {"frequency_cm-1": 459, "symmetry": "Eu (⊥ c)", "relative_intensity": 100, "raman_active": false, "kinetic_energy": "Al 50%, O 50%"}, {"frequency_cm-1": 472, "symmetry": "A1g", "relative_intensity": null, "raman_active": true, "kinetic_energy": "O 99%", "motion": "stretches Al–O"}, {"frequency_cm-1": 602, "symmetry": "A2u (∥ c)", "relative_intensity": 0, "raman_active": false, "kinetic_energy": "O 94%"}, {"frequency_cm-1": 635, "symmetry": "A1g", "relative_intensity": null, "raman_active": true, "kinetic_energy": "O 66%, Al 32%"}, {"frequency_cm-1": 714, "symmetry": "A2u (∥ c)", "relative_intensity": 9, "raman_active": false, "kinetic_energy": "O 90%", "motion": "stretches Al–O"}, {"frequency_cm-1": 714, "symmetry": "Eg", "relative_intensity": null, "raman_active": true, "kinetic_energy": "O 86%", "motion": "stretches Al–O"}, {"frequency_cm-1": 715, "symmetry": "Eu (⊥ c)", "relative_intensity": 34, "raman_active": false, "kinetic_energy": "O 86%", "motion": "stretches Al–O"}]}, "structure": {"cell": {"a": 3.707, "c": 19.732}, "sites": [["Sr", "2a", 0, 0, 0], ["Gd", "4e", 0, 0, 0.1815], ["Al", "4e", 0, 0, 0.4053], ["O", "2b", 0, 0, 0.5], ["O", "4e", 0, 0, 0.2964], ["O", "8g", 0, 0.5, 0.104]], "relaxed_in": "r²SCAN", "starting_structure": "a calculated one from the Materials Project"}, "ground_state": {"method": "r²SCAN", "program": "dft", "energy_above_hull_meV_per_atom": 0, "magnetic_order": "antiferromagnetic"}, "notes_on_the_results": {"notes": ["Those differ slightly, which adds to the error of any difference between the runs, and can by itself fail a check.", "The field's k-mesh was a little too coarse. So HSE06's response is corrected by half of the change that PBEsol shows from that mesh to a converged one, since HSE06's electronic permittivity changed by about that share in our tests. Uncorrected, the mean electronic permittivity is 3.80. In our tests HSE06's electronic permittivity was 5% below the measured one in MnO, and 7 to 25% below PBEsol+U's in four oxides.", "The second strongest line, at 349 cm⁻¹, is 91% as strong as the strongest, so a small error could make them change places.", "The Born charges, as means over directions and each element's atoms, are 2.78 for Sr, 3.70 for Gd, 3.03 for Al and −2.32 for O. A line's dipole needn't follow from the mean Born charges, since their principal values run from −3.05 to −2.00 for O."]}, "run_times": {"this_property": ["r²SCAN finite-difference Γ-point phonons with their ground state (24 atoms, 36 k-points, spin-polarised): 2.1 min on 16 vCPUs (AMD EPYC).", "r²SCAN single point with Berry-phase polarisation, 17 runs (24 atoms, 5×5×5 k-mesh, spin-polarised): 9 to 49 s each on 16 vCPUs (AMD EPYC), summing to 8.6 min.", "HSE06 single point (24 atoms, 15 k-points, spin-polarised): 19 s on 16 vCPUs (AMD EPYC).", "HSE06 DFPT permittivity and Born charges with their ground state (24 atoms, 15 k-points, spin-polarised): 10 min on 32 vCPUs (AMD EPYC).", "PBEsol single point (24 atoms, 36 k-points, spin-polarised): 15 s on 4 vCPUs (AMD EPYC).", "PBEsol single point (24 atoms, 144 k-points, spin-polarised): 13 s on 16 vCPUs (AMD EPYC).", "PBEsol single point with band energies, 2 runs (24 atoms, 144 k-points, spin-polarised): 12 s (bands at 8 k-points) and 28 s (bands at 62 k-points) on 16 vCPUs (AMD EPYC).", "PBEsol DFPT permittivity and Born charges with their ground state (24 atoms, 15 k-points, spin-polarised): 41 s on 16 vCPUs (AMD EPYC).", "PBEsol DFPT permittivity and Born charges with their ground state (24 atoms, 36 k-points, further k-points of its own for the field's response, spin-polarised): 35 s on 16 vCPUs (AMD EPYC).", "Together these used 9.1 vCPU-hours."]}}